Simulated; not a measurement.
{"formula": "Li2RaGeS4", "space_group": "I-42m", "property": "refractive index and optical absorption", "method": {"name": "r²SCAN by independent particles, moved to HSE06's gap, without excitons, local fields, phonons or spin–orbit coupling", "program": "dft", "known_error": "In our tests on 54 crystals with direct gaps over 1.2 eV, it missed the refractive index measured below the gap by 3% on average, while Abbe numbers were about a quarter too high, and absorption near the edge was often only half the measured."}, "notes": ["The onsets share the error of HSE06's gap. In our tests on 150 semiconductors to which it gave 1 to 4 eV, HSE06 missed the measured gap by 0.3 eV on average, and was up to about 1 eV too narrow in ionic ones.", "Coordinates of k are in the reciprocal axes of the conventional cell.", "The remaining notes are on the crystal's structure and ground state.", "Nearly all the compounds of Ra from which the hull is built are copies of like elements' compounds, so a missing competing phase is likelier than usual.", "The gap in r²SCAN is typically 20 to 30% too narrow, by our tests."], "values": {"refractive_index_at_long_wavelengths": 2.11, "electronic_permittivity": 4.47, "refractive_index_at_589_nm": 2.19, "refractive_index_at_589_nm_by_polarisation": {"across c": 2.19, "along c": 2.18}, "birefringence_at_long_wavelengths": 0.003, "birefringence_at_589_nm": 0.005, "abbe_number": 21, "onset_of_direct_absorption_at_1_per_μm_eV": 4.35, "onset_above_band_gap_eV": 0.99, "onset_of_direct_absorption_at_10_per_μm_eV": 4.67, "direct_absorption_at_589_nm_per_μm": 0, "efficiency_of_an_ideal_solar_cell_0.5_μm_thick_by_direct_absorption_percent": 0.1}, "structure": {"cell": {"a": 6.721, "c": 8.357}, "sites": [["Li", "4d", 0, 0.5, 0.25], ["Ra", "2a", 0, 0, 0], ["Ge", "2b", 0, 0, 0.5], ["S", "8i", 0.1891, 0.1891, 0.3436]], "relaxed_in": "r²SCAN", "starting_structure": "a guess, made by putting other elements into another crystal's structure, with its cell estimated from like compounds, by learned potentials and a fit to DFT's volumes"}, "ground_state": {"method": "r²SCAN", "program": "dft", "energy_above_hull_meV_per_atom": 0, "magnetic_order": "none"}, "notes_on_the_results": {"notes": ["Every transition is moved up by 0.67 eV, which makes the least direct gap 3.36 eV, as in HSE06. That is also its band gap.", "The transition across r²SCAN's least direct gap, at the zone-boundary point k = (0, 0, 1), is forbidden or nearly so: its Kane energy 2|p|²/m is under 0.01 eV. The first transition at that point whose mean Kane energy is 1 eV or more lies 2.18 eV higher.", "Direct absorption that is under 1 per μm, but can still matter in a thick piece, begins at the least direct gap of 3.36 eV.", "Some polarisation reaches 1 per μm at 4.30 eV, and at 4.48 eV all of them do, a spread of 0.17 eV. By axis, it is first reached at 4.30 eV across c and 4.48 eV along c.", "Up to 10 eV, the mean ε₂, smoothed by 0.1 eV, has a peak of 9.6 at 7.4 eV."]}, "run_times": {"this_property": ["HSE06 single point with band energies (8 atoms, 75 k-points, bands at 4 k-points): 17 s on 16 vCPUs (Intel Xeon).", "r²SCAN single point with independent-particle optics, 2 runs (8 atoms, 5×5×5 k-mesh): 16 s (1 k-point for the optics, 22 empty bands) and 89 s (41 empty bands, k·p interpolation between the k-points) on 4 vCPUs (Intel Xeon).", "Together these used 12 vCPU-minutes."]}}